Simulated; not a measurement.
{"material": "amorphous Sr₀.₆Si₀.₄O₁.₀₂N₀.₂₅ on GaN", "family": "amorphous insulators on GaN and silicon carbide", "design": {"channel": "GaN", "host": "Sr", "guest": "Si", "share": 0.4, "nitrogen": 0.2}, "what": "one periodic stack of amorphous Sr₀.₆Si₀.₄O₁.₀₂N₀.₂₅ and GaN(0001), with two interfaces", "formula": "Ga120Sr30H18N134O58Si20", "method": "Quenched from the melt with the learned potential PET-MAD, and partly relaxed in r²SCAN with the channel's inner planes held. The barriers use this stack's line-up, HSE06 edges for the channel, and dielectric-dependent PBE0 edges for the vibrating glass. The channel is two mirrored halves, whose backs are capped with hydrogen and face each other across a gap.", "check_against_measurements": {"summary": "Barriers for holes were compared with 18 photoemission values from three groups, mostly of simple oxides on GaN. A change of insulator within one group's values was 0.63 eV off, against 1.03 eV for predicting no change, but among the metal oxides alone it was hardly better than predicting no change. Barriers for electrons failed the same check (1.6 eV off, no better than no change), and oxynitrides, the interface's own dipole and the other properties are unchecked.", "properties": {"barrier for holes": {"bar": "missed, with an error in a change of 0.63 eV, where 0.5 was allowed and predicting no change gives 1.03", "least_change_taken_as_resolved": "0.65 eV"}}, "failed": {"barrier for electrons": "an error in a change of 1.63 eV, against a bar of 0.50 and 1.60 for predicting no change"}}, "known_limit": "Against 12 measured cases on GaN and SiC, ten of this method's conduction edges were within about 0.8 eV, as often high as low. MgO's was about 3 eV too low, and that of an oxide of Al and Ti 1.5 eV too high. So a change in the barrier for electrons between insulators was no better than predicting none.", "caveats": ["By our own rule, a cell is partly crystallised if its cations' strongest Bragg peak is over half a perfect crystal's. Glassy ones have 0.15 to 0.4 of it, and some lie between.", "The hybrid's gaps of these glasses can miss those of real films by about 2 eV either way. Silica's is 9.9 eV against a measured 8.9 (Afanas'ev and Stesmans, 2000), and MgO's barriers on GaN are 2.3 eV for holes and 0.1 for electrons, against a measured 1.2 and 2.8 (Supardan and colleagues, 2019)."], "quench_ps": 13.8, "partly_crystallised": false, "strongest_bragg_peak_of_the_cations": 0.188, "barriers_ev": {"electrons": 2.537, "holes": -0.871}, "r2scan_gap_at_one_k_point_ev": 0.622, "largest_force_left_ev_angstrom": 0.131, "structure_from_learned_potential": {"lattice_angstrom": [[9.567, 5.524, 0.0], [-9.567, 5.524, 0.0], [0.0, 0.0, 49.543]], "sites_fractional": [["Ga", 0.004, 0.5013, 0.5666], ["Ga", 0.1679, 0.8378, 0.5669], ["Ga", 0.0014, 0.9969, 0.5647], ["Ga", 0.1678, 0.3339, 0.563], ["Ga", 0.3361, 0.6652, 0.5671], ["Ga", 0.3369, 0.1673, 0.5707], ["Ga", 0.4982, 0.4945, 0.5655], ["Ga", 0.6678, 0.8317, 0.5587], ["Ga", 0.4923, 0.9972, 0.5695], ["Ga", 0.6738, 0.3386, 0.5665], ["Ga", 0.843, 0.6677, 0.5671], ["Ga", 0.8362, 0.1694, 0.5646], ["N", 0.1715, 0.6704, 0.5551], ["N", 0.3323, 0.0023, 0.5534], ["N", 0.1695, 0.167, 0.5543], ["N", 0.3352, 0.5008, 0.5522], ["N", 0.5004, 0.8327, 0.5539], ["N", 0.5025, 0.3308, 0.5541], ["N", 0.6697, 0.6636, 0.5547], ["N", 0.8344, 0.0006, 0.5527], ["N", 0.6646, 0.1643, 0.555], ["N", 0.8389, 0.5016, 0.5524], ["N", 0.0025, 0.8328, 0.5519], ["N", 0.0025, 0.3354, 0.5519], ["Ga", 0.1669, 0.6676, 0.5146], ["Ga", 0.3329, 0.0008, 0.5146], ["Ga", 0.1686, 0.1665, 0.5142], ["Ga", 0.3338, 0.5007, 0.5132], ["Ga", 0.4976, 0.8338, 0.5135], ["Ga", 0.4996, 0.3312, 0.5145], ["Ga", 0.6675, 0.664, 0.5134], ["Ga", 0.8354, 0.0019, 0.5127], ["Ga", 0.6651, 0.166, 0.5147], ["Ga", 0.8341, 0.5, 0.5137], ["Ga", 0.0008, 0.8326, 0.5134], ["Ga", 0.0004, 0.3345, 0.513], ["N", 0.0, 0.5, 0.501], ["N", 0.1667, 0.8333, 0.501], ["N", 0.0, 0.0, 0.501], ["N", 0.1667, 0.3333, 0.501], ["N", 0.3333, 0.6667, 0.501], ["N", 0.3333, 0.1667, 0.501], ["N", 0.5, 0.5, 0.501], ["N", 0.6667, 0.8333, 0.501], ["N", 0.5, 0.0, 0.501], ["N", 0.6667, 0.3333, 0.501], ["N", 0.8333, 0.6667, 0.501], ["N", 0.8333, 0.1667, 0.501], ["Ga", 0.0, 0.5, 0.4615], ["Ga", 0.1667, 0.8333, 0.4615], ["Ga", 0.0, 0.0, 0.4615], ["Ga", 0.1667, 0.3333, 0.4615], ["Ga", 0.3333, 0.6667, 0.4615], ["Ga", 0.3333, 0.1667, 0.4615], ["Ga", 0.5, 0.5, 0.4615], ["Ga", 0.6667, 0.8333, 0.4615], ["Ga", 0.5, 0.0, 0.4615], ["Ga", 0.6667, 0.3333, 0.4615], ["Ga", 0.8333, 0.6667, 0.4615], ["Ga", 0.8333, 0.1667, 0.4615], ["N", 0.1667, 0.6667, 0.4486], ["N", 0.3333, 1.0, 0.4486], ["N", 0.1667, 0.1667, 0.4486], ["N", 0.3333, 0.5, 0.4486], ["N", 0.5, 0.8333, 0.4486], ["N", 0.5, 0.3333, 0.4486], ["N", 0.6667, 0.6667, 0.4486], ["N", 0.8333, 1.0, 0.4486], ["N", 0.6667, 0.1667, 0.4486], ["N", 0.8333, 0.5, 0.4486], ["N", 0.0, 0.8333, 0.4486], ["N", 1.0, 0.3333, 0.4486], ["Ga", 0.1667, 0.6667, 0.4091], ["Ga", 0.3333, 1.0, 0.4091], ["Ga", 0.1667, 0.1667, 0.4091], ["Ga", 0.3333, 0.5, 0.4091], ["Ga", 0.5, 0.8333, 0.4091], ["Ga", 0.5, 0.3333, 0.4091], ["Ga", 0.6667, 0.6667, 0.4091], ["Ga", 0.8333, 1.0, 0.4091], ["Ga", 0.6667, 0.1667, 0.4091], ["Ga", 0.8333, 0.5, 0.4091], ["Ga", 0.0, 0.8333, 0.4091], ["Ga", 1.0, 0.3333, 0.4091], ["N", 0.0, 0.5, 0.3961], ["N", 0.1667, 0.8333, 0.3961], ["N", 0.0, 0.0, 0.3961], ["N", 0.1667, 0.3333, 0.3961], ["N", 0.3333, 0.6667, 0.3961], ["N", 0.3333, 0.1667, 0.3961], ["N", 0.5, 0.5, 0.3961], ["N", 0.6667, 0.8333, 0.3961], ["N", 0.5, 0.0, 0.3961], ["N", 0.6667, 0.3333, 0.3961], ["N", 0.8333, 0.6667, 0.3961], ["N", 0.8333, 0.1667, 0.3961], ["Ga", 0.0, 0.5, 0.3566], ["Ga", 0.1667, 0.8333, 0.3566], ["Ga", 0.0, 0.0, 0.3566], ["Ga", 0.1667, 0.3333, 0.3566], ["Ga", 0.3333, 0.6667, 0.3566], ["Ga", 0.3333, 0.1667, 0.3566], ["Ga", 0.5, 0.5, 0.3566], ["Ga", 0.6667, 0.8333, 0.3566], ["Ga", 0.5, 0.0, 0.3566], ["Ga", 0.6667, 0.3333, 0.3566], ["Ga", 0.8333, 0.6667, 0.3566], ["Ga", 0.8333, 0.1667, 0.3566], ["N", 0.1667, 0.6667, 0.3437], ["N", 0.3333, 1.0, 0.3437], ["N", 0.1667, 0.1667, 0.3437], ["N", 0.3333, 0.5, 0.3437], ["N", 0.5, 0.8333, 0.3437], ["N", 0.5, 0.3333, 0.3437], ["N", 0.6667, 0.6667, 0.3437], ["N", 0.8333, 1.0, 0.3437], ["N", 0.6667, 0.1667, 0.3437], ["N", 0.8333, 0.5, 0.3437], ["N", 0.0, 0.8333, 0.3437], ["N", 1.0, 0.3333, 0.3437], ["H", 0.3333, 1.0, 0.3231], ["H", 0.1667, 0.1667, 0.3231], ["H", 0.3333, 0.5, 0.3231], ["H", 0.5, 0.8333, 0.3231], ["H", 0.6667, 0.6667, 0.3231], ["H", 0.6667, 0.1667, 0.3231], ["H", 0.8333, 0.5, 0.3231], ["H", 0.0, 0.8333, 0.3231], ["H", 1.0, 0.3333, 0.3231], ["Ga", 0.9947, 0.5008, 0.0034], ["Ga", 0.1654, 0.8355, 0.0022], ["Ga", 0.9982, 0.9996, 0.9998], ["Ga", 0.1621, 0.3376, 0.9991], ["Ga", 0.3251, 0.6616, 1.0], ["Ga", 0.3323, 0.1689, 0.9987], ["Ga", 0.5023, 0.5073, 0.9962], ["Ga", 0.6682, 0.8339, 0.0011], ["Ga", 0.4981, 0.9989, 0.0023], ["Ga", 0.6657, 0.3262, 0.997], ["Ga", 0.8282, 0.6657, 0.0016], ["Ga", 0.8344, 0.1662, 0.0034], ["N", 0.1645, 0.6692, 0.0141], ["N", 0.3327, 0.0037, 0.0132], ["N", 0.1655, 0.1705, 0.0114], ["N", 0.332, 0.4986, 0.012], ["N", 0.4956, 0.8282, 0.0122], ["N", 0.501, 0.3351, 0.0097], ["N", 0.6638, 0.6665, 0.0141], ["N", 0.8349, 0.9986, 0.0139], ["N", 0.6653, 0.1659, 0.0142], ["N", 0.8244, 0.4957, 0.0126], ["N", 0.9968, 0.8331, 0.0134], ["N", 0.9991, 0.3352, 0.0142], ["Ga", 0.1673, 0.6674, 0.0532], ["Ga", 0.3335, 0.0013, 0.0528], ["Ga", 0.1668, 0.1676, 0.0518], ["Ga", 0.334, 0.4997, 0.0517], ["Ga", 0.4994, 0.832, 0.0523], ["Ga", 0.5008, 0.3344, 0.0508], ["Ga", 0.6655, 0.6659, 0.0527], ["Ga", 0.8338, 0.9991, 0.053], ["Ga", 0.6666, 0.1676, 0.053], ["Ga", 0.8309, 0.4987, 0.0525], ["Ga", 0.9992, 0.8334, 0.0528], ["Ga", 0.0009, 0.3335, 0.0533], ["N", 0.0, 0.5, 0.0653], ["N", 0.1667, 0.8333, 0.0653], ["N", 0.0, 0.0, 0.0653], ["N", 0.1667, 0.3333, 0.0653], ["N", 0.3333, 0.6667, 0.0653], ["N", 0.3333, 0.1667, 0.0653], ["N", 0.5, 0.5, 0.0653], ["N", 0.6667, 0.8333, 0.0653], ["N", 0.5, 0.0, 0.0653], ["N", 0.6667, 0.3333, 0.0653], ["N", 0.8333, 0.6667, 0.0653], ["N", 0.8333, 0.1667, 0.0653], ["Ga", 0.0, 0.5, 0.1048], ["Ga", 0.1667, 0.8333, 0.1048], ["Ga", 0.0, 0.0, 0.1048], ["Ga", 0.1667, 0.3333, 0.1048], ["Ga", 0.3333, 0.6667, 0.1048], ["Ga", 0.3333, 0.1667, 0.1048], ["Ga", 0.5, 0.5, 0.1048], ["Ga", 0.6667, 0.8333, 0.1048], ["Ga", 0.5, 0.0, 0.1048], ["Ga", 0.6667, 0.3333, 0.1048], ["Ga", 0.8333, 0.6667, 0.1048], ["Ga", 0.8333, 0.1667, 0.1048], ["N", 0.1667, 0.6667, 0.1178], ["N", 0.3333, 1.0, 0.1178], ["N", 0.1667, 0.1667, 0.1178], ["N", 0.3333, 0.5, 0.1178], ["N", 0.5, 0.8333, 0.1178], ["N", 0.5, 0.3333, 0.1178], ["N", 0.6667, 0.6667, 0.1178], ["N", 0.8333, 1.0, 0.1178], ["N", 0.6667, 0.1667, 0.1178], ["N", 0.8333, 0.5, 0.1178], ["N", 0.0, 0.8333, 0.1178], ["N", 1.0, 0.3333, 0.1178], ["Ga", 0.1667, 0.6667, 0.1573], ["Ga", 0.3333, 1.0, 0.1573], ["Ga", 0.1667, 0.1667, 0.1573], ["Ga", 0.3333, 0.5, 0.1573], ["Ga", 0.5, 0.8333, 0.1573], ["Ga", 0.5, 0.3333, 0.1573], ["Ga", 0.6667, 0.6667, 0.1573], ["Ga", 0.8333, 1.0, 0.1573], ["Ga", 0.6667, 0.1667, 0.1573], ["Ga", 0.8333, 0.5, 0.1573], ["Ga", 0.0, 0.8333, 0.1573], ["Ga", 1.0, 0.3333, 0.1573], ["N", 0.0, 0.5, 0.1702], ["N", 0.1667, 0.8333, 0.1702], ["N", 0.0, 0.0, 0.1702], ["N", 0.1667, 0.3333, 0.1702], ["N", 0.3333, 0.6667, 0.1702], ["N", 0.3333, 0.1667, 0.1702], ["N", 0.5, 0.5, 0.1702], ["N", 0.6667, 0.8333, 0.1702], ["N", 0.5, 0.0, 0.1702], ["N", 0.6667, 0.3333, 0.1702], ["N", 0.8333, 0.6667, 0.1702], ["N", 0.8333, 0.1667, 0.1702], ["Ga", 0.0, 0.5, 0.2097], ["Ga", 0.1667, 0.8333, 0.2097], ["Ga", 0.0, 0.0, 0.2097], ["Ga", 0.1667, 0.3333, 0.2097], ["Ga", 0.3333, 0.6667, 0.2097], ["Ga", 0.3333, 0.1667, 0.2097], ["Ga", 0.5, 0.5, 0.2097], ["Ga", 0.6667, 0.8333, 0.2097], ["Ga", 0.5, 0.0, 0.2097], ["Ga", 0.6667, 0.3333, 0.2097], ["Ga", 0.8333, 0.6667, 0.2097], ["Ga", 0.8333, 0.1667, 0.2097], ["N", 0.1667, 0.6667, 0.2226], ["N", 0.3333, 1.0, 0.2226], ["N", 0.1667, 0.1667, 0.2226], ["N", 0.3333, 0.5, 0.2226], ["N", 0.5, 0.8333, 0.2226], ["N", 0.5, 0.3333, 0.2226], ["N", 0.6667, 0.6667, 0.2226], ["N", 0.8333, 1.0, 0.2226], ["N", 0.6667, 0.1667, 0.2226], ["N", 0.8333, 0.5, 0.2226], ["N", 0.0, 0.8333, 0.2226], ["N", 1.0, 0.3333, 0.2226], ["H", 0.3333, 1.0, 0.2432], ["H", 0.1667, 0.1667, 0.2432], ["H", 0.3333, 0.5, 0.2432], ["H", 0.5, 0.8333, 0.2432], ["H", 0.6667, 0.6667, 0.2432], ["H", 0.6667, 0.1667, 0.2432], ["H", 0.8333, 0.5, 0.2432], ["H", 0.0, 0.8333, 0.2432], ["H", 1.0, 0.3333, 0.2432], ["Si", 0.1296, 0.5045, 0.9513], ["Sr", 0.1152, 0.5428, 0.7357], ["O", 0.6206, 0.1774, 0.8157], ["O", 0.6186, 0.1224, 0.7295], ["Si", 0.3758, 0.7392, 0.8769], ["Sr", 0.7273, 0.5996, 0.745], ["O", 0.3681, 0.1744, 0.8603], ["O", 0.0641, 0.0993, 0.7747], ["O", 0.1636, 0.8627, 0.965], ["Sr", 0.2822, 0.7322, 0.6425], ["O", 0.8797, 0.1248, 0.8722], ["Sr", 0.8223, 0.3251, 0.9061], ["O", 0.3743, 0.1162, 0.7239], ["O", 0.145, 0.3697, 0.9615], ["N", 0.677, 0.0846, 0.9212], ["O", 0.8181, 0.8667, 0.7792], ["O", 0.5237, 0.655, 0.7349], ["O", 0.2763, 0.6428, 0.9625], ["Sr", 0.2003, 0.1856, 0.7312], ["O", 0.4961, 0.7733, 0.8544], ["Si", 0.5034, 0.1618, 0.7455], ["O", 0.8897, 0.3305, 0.7268], ["O", 0.6933, 0.8326, 0.9637], ["Sr", 0.5535, 0.3658, 0.7995], ["O", 0.1184, 0.3712, 0.8755], ["O", 0.8538, 0.5109, 0.6485], ["O", 0.4111, 0.8874, 0.8924], ["O", 0.0004, 0.2876, 0.6456], ["O", 0.9797, 0.9608, 0.6009], ["Si", 0.9813, 0.5963, 0.7855], ["O", 0.3415, 0.6274, 0.604], ["O", 0.5985, 0.4331, 0.85], ["O", 0.1581, 0.8628, 0.6061], ["O", 0.3068, 0.9684, 0.6501], ["O", 0.6282, 0.1973, 0.6589], ["Si", 0.4014, 0.5685, 0.7581], ["O", 0.7234, 0.7343, 0.9198], ["N", 0.3492, 0.9738, 0.8252], ["O", 1.0, 0.5107, 0.9663], ["N", 0.3591, 0.6064, 0.8985], ["Sr", 0.6204, 0.0513, 0.8611], ["O", 0.3117, 0.1976, 0.808], ["Sr", 0.1232, 0.1396, 0.6359], ["Si", 0.9096, 0.0021, 0.7592], ["O", 0.5221, 0.0054, 0.9652], ["O", 0.7843, 0.6634, 0.7014], ["Sr", 0.1615, 0.926, 0.7796], ["O", 0.0243, 0.004, 0.9616], ["Sr", 0.9877, 0.7029, 0.6812], ["Sr", 0.5471, 0.336, 0.6378], ["O", 0.8881, 0.3647, 0.8587], ["Sr", 0.8371, 0.2717, 0.7911], ["Si", 0.2941, 0.0913, 0.8316], ["Si", 0.9999, 0.3316, 0.6151], ["O", 0.8148, 0.6702, 0.964], ["O", 0.5405, 0.9139, 0.8035], ["Si", 0.9717, 0.2783, 0.8574], ["N", 0.4551, 0.5299, 0.7872], ["N", 0.3338, 0.153, 0.6087], ["O", 0.0034, 0.6743, 0.7565], ["N", 0.9936, 0.4775, 0.6054], ["Sr", 0.8087, 0.8782, 0.6891], ["O", 0.7931, 0.0954, 0.698], ["O", 0.8164, 0.5003, 0.7941], ["Si", 0.3268, 0.0013, 0.618], ["Sr", 0.5538, 0.8912, 0.7548], ["N", 0.2003, 0.657, 0.8667], ["Sr", 0.2004, 0.885, 0.8731], ["Sr", 0.279, 0.7058, 0.8136], ["O", 0.8207, 0.1441, 0.9667], ["O", 0.3316, 0.4654, 0.6473], ["Sr", 0.6573, 0.0298, 0.6355], ["O", 0.06, 0.7158, 0.8087], ["N", 0.8172, 0.0873, 0.7549], ["Sr", 0.6207, 0.7419, 0.8117], ["Si", 0.1804, 0.5286, 0.8898], ["O", 0.8767, 0.1862, 0.6011], ["Sr", 0.8599, 0.5727, 0.8414], ["Si", 0.5156, 0.3088, 0.8716], ["Sr", 0.4812, 0.8011, 0.936], ["O", 0.4761, 0.3668, 0.8982], ["N", 0.9834, 0.8804, 0.6506], ["Si", 0.8645, 0.5159, 0.6162], ["O", 0.1307, 0.9947, 0.84], ["N", 0.4468, 0.9599, 0.6057], ["Si", 0.1615, 0.9975, 0.9511], ["O", 0.269, 0.4259, 0.743], ["N", 0.8867, 0.6729, 0.6041], ["Sr", 0.8599, 0.0115, 0.9256], ["O", 0.6029, 0.238, 0.8829], ["O", 0.1643, 0.356, 0.6029], ["N", 0.5241, 0.55, 0.9592], ["O", 0.714, 0.3908, 0.6028], ["Sr", 0.1986, 0.3308, 0.7959], ["O", 0.3355, 0.6739, 0.7634], ["O", 0.1577, 0.964, 0.9191], ["Sr", 0.8609, 0.3337, 0.6769], ["Si", 0.4902, 0.033, 0.8035], ["Sr", 0.336, 0.3971, 0.9291], ["Si", 0.3319, 0.4844, 0.6155], ["Sr", 0.4666, 0.0211, 0.6875], ["O", 0.0529, 0.4965, 0.786], ["Si", 0.9882, 0.8369, 0.6188], ["O", 0.3041, 0.1439, 0.9598], ["O", 0.9628, 0.9707, 0.7303], ["Sr", 0.3989, 0.6128, 0.6901], ["Sr", 0.5955, 0.6258, 0.8781], ["Sr", 0.4526, 0.1157, 0.9212], ["Sr", 0.9961, 0.6838, 0.936], ["Si", 0.7919, 0.1616, 0.7272], ["O", 0.7832, 0.748, 0.8459], ["O", 0.1812, 0.6323, 0.6884], ["N", 0.0856, 0.51, 0.9186], ["O", 0.6722, 0.2754, 0.9598], ["Si", 0.6826, 0.6847, 0.9513], ["O", 0.9995, 0.2473, 0.8266], ["O", 0.5129, 0.8335, 0.6674], ["N", 0.4401, 0.0457, 0.7715], ["Si", 0.6788, 0.1283, 0.9532], ["O", 0.5824, 0.3259, 0.7525], ["O", 0.4536, 0.4638, 0.6019], ["Sr", 0.9267, 0.9863, 0.8308]]}, "structure_after_r2scan": {"lattice_angstrom": [[9.567, 5.524, 0.0], [-9.567, 5.524, 0.0], [0.0, 0.0, 49.543]], "sites_fractional": [["Ga", 0.003, 0.5015, 0.5668], ["Ga", 0.1677, 0.839, 0.5673], ["Ga", 0.0012, 0.9976, 0.565], ["Ga", 0.1672, 0.3346, 0.5634], ["Ga", 0.3353, 0.6659, 0.5678], ["Ga", 0.3363, 0.1689, 0.5706], ["Ga", 0.4977, 0.4959, 0.5658], ["Ga", 0.668, 0.833, 0.5595], ["Ga", 0.4912, 0.9985, 0.5698], ["Ga", 0.673, 0.3399, 0.5667], ["Ga", 0.8432, 0.6687, 0.5671], ["Ga", 0.8362, 0.1706, 0.5648], ["N", 0.1711, 0.6712, 0.5552], ["N", 0.3315, 0.003, 0.5532], ["N", 0.1684, 0.168, 0.5541], ["N", 0.3345, 0.5018, 0.5524], ["N", 0.4999, 0.8331, 0.5542], ["N", 0.5025, 0.3329, 0.5539], ["N", 0.6694, 0.6648, 0.5546], ["N", 0.8344, 0.0016, 0.5527], ["N", 0.6649, 0.166, 0.555], ["N", 0.8388, 0.5025, 0.5523], ["N", 0.0027, 0.8339, 0.5519], ["N", 0.0025, 0.3364, 0.5519], ["Ga", 0.1669, 0.6678, 0.5149], ["Ga", 0.3326, 0.0008, 0.5147], ["Ga", 0.1685, 0.1667, 0.5144], ["Ga", 0.3336, 0.5008, 0.5135], ["Ga", 0.4975, 0.8338, 0.514], ["Ga", 0.4996, 0.3315, 0.5147], ["Ga", 0.6674, 0.6642, 0.5137], ["Ga", 0.8353, 0.002, 0.5129], ["Ga", 0.665, 0.1664, 0.515], ["Ga", 0.8341, 0.5, 0.5138], ["Ga", 0.0009, 0.8329, 0.5136], ["Ga", 0.0005, 0.3347, 0.5132], ["N", 0.0, 0.5, 0.501], ["N", 0.1667, 0.8333, 0.501], ["N", 0.0, 0.0, 0.501], ["N", 0.1667, 0.3333, 0.501], ["N", 0.3333, 0.6667, 0.501], ["N", 0.3333, 0.1667, 0.501], ["N", 0.5, 0.5, 0.501], ["N", 0.6667, 0.8333, 0.501], ["N", 0.5, 0.0, 0.501], ["N", 0.6667, 0.3333, 0.501], ["N", 0.8333, 0.6667, 0.501], ["N", 0.8333, 0.1667, 0.501], ["Ga", 0.0, 0.5, 0.4615], ["Ga", 0.1667, 0.8333, 0.4615], ["Ga", 0.0, 0.0, 0.4615], ["Ga", 0.1667, 0.3333, 0.4615], ["Ga", 0.3333, 0.6667, 0.4615], ["Ga", 0.3333, 0.1667, 0.4615], ["Ga", 0.5, 0.5, 0.4615], ["Ga", 0.6667, 0.8333, 0.4615], ["Ga", 0.5, 0.0, 0.4615], ["Ga", 0.6667, 0.3333, 0.4615], ["Ga", 0.8333, 0.6667, 0.4615], ["Ga", 0.8333, 0.1667, 0.4615], ["N", 0.1667, 0.6667, 0.4486], ["N", 0.3333, 1.0, 0.4486], ["N", 0.1667, 0.1667, 0.4486], ["N", 0.3333, 0.5, 0.4486], ["N", 0.5, 0.8333, 0.4486], ["N", 0.5, 0.3333, 0.4486], ["N", 0.6667, 0.6667, 0.4486], ["N", 0.8333, 1.0, 0.4486], ["N", 0.6667, 0.1667, 0.4486], ["N", 0.8333, 0.5, 0.4486], ["N", 0.0, 0.8333, 0.4486], ["N", 1.0, 0.3333, 0.4486], ["Ga", 0.1667, 0.6667, 0.4091], ["Ga", 0.3333, 1.0, 0.4091], ["Ga", 0.1667, 0.1667, 0.4091], ["Ga", 0.3333, 0.5, 0.4091], ["Ga", 0.5, 0.8333, 0.4091], ["Ga", 0.5, 0.3333, 0.4091], ["Ga", 0.6667, 0.6667, 0.4091], ["Ga", 0.8333, 1.0, 0.4091], ["Ga", 0.6667, 0.1667, 0.4091], ["Ga", 0.8333, 0.5, 0.4091], ["Ga", 0.0, 0.8333, 0.4091], ["Ga", 1.0, 0.3333, 0.4091], ["N", 0.0, 0.5, 0.3961], ["N", 0.1667, 0.8333, 0.3961], ["N", 0.0, 0.0, 0.3961], ["N", 0.1667, 0.3333, 0.3961], ["N", 0.3333, 0.6667, 0.3961], ["N", 0.3333, 0.1667, 0.3961], ["N", 0.5, 0.5, 0.3961], ["N", 0.6667, 0.8333, 0.3961], ["N", 0.5, 0.0, 0.3961], ["N", 0.6667, 0.3333, 0.3961], ["N", 0.8333, 0.6667, 0.3961], ["N", 0.8333, 0.1667, 0.3961], ["Ga", 0.0, 0.5, 0.3566], ["Ga", 0.1667, 0.8333, 0.3566], ["Ga", 0.0, 0.0, 0.3566], ["Ga", 0.1667, 0.3333, 0.3566], ["Ga", 0.3333, 0.6667, 0.3566], ["Ga", 0.3333, 0.1667, 0.3566], ["Ga", 0.5, 0.5, 0.3566], ["Ga", 0.6667, 0.8333, 0.3566], ["Ga", 0.5, 0.0, 0.3566], ["Ga", 0.6667, 0.3333, 0.3566], ["Ga", 0.8333, 0.6667, 0.3566], ["Ga", 0.8333, 0.1667, 0.3566], ["N", 0.1667, 0.6667, 0.3437], ["N", 0.3333, 1.0, 0.3437], ["N", 0.1667, 0.1667, 0.3437], ["N", 0.3333, 0.5, 0.3437], ["N", 0.5, 0.8333, 0.3437], ["N", 0.5, 0.3333, 0.3437], ["N", 0.6667, 0.6667, 0.3437], ["N", 0.8333, 1.0, 0.3437], ["N", 0.6667, 0.1667, 0.3437], ["N", 0.8333, 0.5, 0.3437], ["N", 0.0, 0.8333, 0.3437], ["N", 1.0, 0.3333, 0.3437], ["H", 0.3333, 1.0, 0.3231], ["H", 0.1667, 0.1667, 0.3231], ["H", 0.3333, 0.5, 0.3231], ["H", 0.5, 0.8333, 0.3231], ["H", 0.6667, 0.6667, 0.3231], ["H", 0.6667, 0.1667, 0.3231], ["H", 0.8333, 0.5, 0.3231], ["H", 0.0, 0.8333, 0.3231], ["H", 1.0, 0.3333, 0.3231], ["Ga", 0.9955, 0.5, 0.0029], ["Ga", 0.1655, 0.8332, 0.0018], ["Ga", 0.9998, 0.9988, 0.9999], ["Ga", 0.163, 0.3373, 0.9985], ["Ga", 0.3262, 0.6612, 0.9995], ["Ga", 0.3328, 0.1672, 0.9986], ["Ga", 0.5022, 0.5053, 0.996], ["Ga", 0.6678, 0.8324, 0.0008], ["Ga", 0.4991, 0.9987, 0.002], ["Ga", 0.6661, 0.3252, 0.9971], ["Ga", 0.8284, 0.6648, 0.0015], ["Ga", 0.8343, 0.165, 0.0033], ["N", 0.1655, 0.668, 0.014], ["N", 0.3328, 0.002, 0.0131], ["N", 0.1665, 0.1703, 0.0115], ["N", 0.3324, 0.4982, 0.012], ["N", 0.4962, 0.8278, 0.0122], ["N", 0.5011, 0.3334, 0.01], ["N", 0.6641, 0.6656, 0.0141], ["N", 0.8353, 0.9971, 0.0138], ["N", 0.666, 0.1652, 0.0144], ["N", 0.8257, 0.4953, 0.0126], ["N", 0.9976, 0.8321, 0.0135], ["N", 0.9998, 0.3344, 0.014], ["Ga", 0.1674, 0.6673, 0.053], ["Ga", 0.3335, 0.001, 0.0525], ["Ga", 0.167, 0.1679, 0.0516], ["Ga", 0.3339, 0.4996, 0.0515], ["Ga", 0.4993, 0.8318, 0.0521], ["Ga", 0.5008, 0.3341, 0.0507], ["Ga", 0.6655, 0.6658, 0.0525], ["Ga", 0.8337, 0.9989, 0.0528], ["Ga", 0.6665, 0.1675, 0.053], ["Ga", 0.831, 0.4986, 0.0523], ["Ga", 0.9992, 0.8331, 0.0526], ["Ga", 0.001, 0.3335, 0.053], ["N", 0.0, 0.5, 0.0653], ["N", 0.1667, 0.8333, 0.0653], ["N", 0.0, 0.0, 0.0653], ["N", 0.1667, 0.3333, 0.0653], ["N", 0.3333, 0.6667, 0.0653], ["N", 0.3333, 0.1667, 0.0653], ["N", 0.5, 0.5, 0.0653], ["N", 0.6667, 0.8333, 0.0653], ["N", 0.5, 0.0, 0.0653], ["N", 0.6667, 0.3333, 0.0653], ["N", 0.8333, 0.6667, 0.0653], ["N", 0.8333, 0.1667, 0.0653], ["Ga", 0.0, 0.5, 0.1048], ["Ga", 0.1667, 0.8333, 0.1048], ["Ga", 0.0, 0.0, 0.1048], ["Ga", 0.1667, 0.3333, 0.1048], ["Ga", 0.3333, 0.6667, 0.1048], ["Ga", 0.3333, 0.1667, 0.1048], ["Ga", 0.5, 0.5, 0.1048], ["Ga", 0.6667, 0.8333, 0.1048], ["Ga", 0.5, 0.0, 0.1048], ["Ga", 0.6667, 0.3333, 0.1048], ["Ga", 0.8333, 0.6667, 0.1048], ["Ga", 0.8333, 0.1667, 0.1048], ["N", 0.1667, 0.6667, 0.1178], ["N", 0.3333, 1.0, 0.1178], ["N", 0.1667, 0.1667, 0.1178], ["N", 0.3333, 0.5, 0.1178], ["N", 0.5, 0.8333, 0.1178], ["N", 0.5, 0.3333, 0.1178], ["N", 0.6667, 0.6667, 0.1178], ["N", 0.8333, 1.0, 0.1178], ["N", 0.6667, 0.1667, 0.1178], ["N", 0.8333, 0.5, 0.1178], ["N", 0.0, 0.8333, 0.1178], ["N", 1.0, 0.3333, 0.1178], ["Ga", 0.1667, 0.6667, 0.1573], ["Ga", 0.3333, 1.0, 0.1573], ["Ga", 0.1667, 0.1667, 0.1573], ["Ga", 0.3333, 0.5, 0.1573], ["Ga", 0.5, 0.8333, 0.1573], ["Ga", 0.5, 0.3333, 0.1573], ["Ga", 0.6667, 0.6667, 0.1573], ["Ga", 0.8333, 1.0, 0.1573], ["Ga", 0.6667, 0.1667, 0.1573], ["Ga", 0.8333, 0.5, 0.1573], ["Ga", 0.0, 0.8333, 0.1573], ["Ga", 1.0, 0.3333, 0.1573], ["N", 0.0, 0.5, 0.1702], ["N", 0.1667, 0.8333, 0.1702], ["N", 0.0, 0.0, 0.1702], ["N", 0.1667, 0.3333, 0.1702], ["N", 0.3333, 0.6667, 0.1702], ["N", 0.3333, 0.1667, 0.1702], ["N", 0.5, 0.5, 0.1702], ["N", 0.6667, 0.8333, 0.1702], ["N", 0.5, 0.0, 0.1702], ["N", 0.6667, 0.3333, 0.1702], ["N", 0.8333, 0.6667, 0.1702], ["N", 0.8333, 0.1667, 0.1702], ["Ga", 0.0, 0.5, 0.2097], ["Ga", 0.1667, 0.8333, 0.2097], ["Ga", 0.0, 0.0, 0.2097], ["Ga", 0.1667, 0.3333, 0.2097], ["Ga", 0.3333, 0.6667, 0.2097], ["Ga", 0.3333, 0.1667, 0.2097], ["Ga", 0.5, 0.5, 0.2097], ["Ga", 0.6667, 0.8333, 0.2097], ["Ga", 0.5, 0.0, 0.2097], ["Ga", 0.6667, 0.3333, 0.2097], ["Ga", 0.8333, 0.6667, 0.2097], ["Ga", 0.8333, 0.1667, 0.2097], ["N", 0.1667, 0.6667, 0.2226], ["N", 0.3333, 1.0, 0.2226], ["N", 0.1667, 0.1667, 0.2226], ["N", 0.3333, 0.5, 0.2226], ["N", 0.5, 0.8333, 0.2226], ["N", 0.5, 0.3333, 0.2226], ["N", 0.6667, 0.6667, 0.2226], ["N", 0.8333, 1.0, 0.2226], ["N", 0.6667, 0.1667, 0.2226], ["N", 0.8333, 0.5, 0.2226], ["N", 0.0, 0.8333, 0.2226], ["N", 1.0, 0.3333, 0.2226], ["H", 0.3333, 1.0, 0.2432], ["H", 0.1667, 0.1667, 0.2432], ["H", 0.3333, 0.5, 0.2432], ["H", 0.5, 0.8333, 0.2432], ["H", 0.6667, 0.6667, 0.2432], ["H", 0.6667, 0.1667, 0.2432], ["H", 0.8333, 0.5, 0.2432], ["H", 0.0, 0.8333, 0.2432], ["H", 1.0, 0.3333, 0.2432], ["Si", 0.1319, 0.5063, 0.9507], ["Sr", 0.1172, 0.5481, 0.7343], ["O", 0.6188, 0.1814, 0.8125], ["O", 0.6144, 0.128, 0.7281], ["Si", 0.3754, 0.7423, 0.8752], ["Sr", 0.7181, 0.5903, 0.7437], ["O", 0.3782, 0.179, 0.8599], ["O", 0.0772, 0.1313, 0.7688], ["O", 0.1595, 0.8558, 0.9647], ["Sr", 0.2765, 0.7374, 0.6429], ["O", 0.8685, 0.1447, 0.8667], ["Sr", 0.8379, 0.3115, 0.9004], ["O", 0.3718, 0.1265, 0.7216], ["O", 0.1467, 0.3705, 0.9612], ["N", 0.6793, 0.0838, 0.9212], ["O", 0.8496, 0.8961, 0.7818], ["O", 0.5372, 0.6844, 0.732], ["O", 0.2804, 0.6429, 0.9622], ["Sr", 0.1957, 0.1955, 0.7255], ["O", 0.4931, 0.7754, 0.8522], ["Si", 0.498, 0.1667, 0.7438], ["O", 0.8877, 0.3327, 0.7267], ["O", 0.6884, 0.8263, 0.9635], ["Sr", 0.5533, 0.3685, 0.7982], ["O", 0.1104, 0.3767, 0.8739], ["O", 0.85, 0.5123, 0.6483], ["O", 0.4141, 0.8916, 0.8909], ["O", 0.0001, 0.2906, 0.6458], ["O", 0.9767, 0.9609, 0.6009], ["Si", 0.9801, 0.6097, 0.7824], ["O", 0.3365, 0.6264, 0.6048], ["O", 0.6012, 0.4407, 0.8489], ["O", 0.1581, 0.8666, 0.6058], ["O", 0.3049, 0.9774, 0.6499], ["O", 0.6262, 0.1997, 0.6581], ["Si", 0.4143, 0.5815, 0.7542], ["O", 0.722, 0.7289, 0.9197], ["N", 0.3474, 0.9806, 0.8239], ["O", 0.0038, 0.5137, 0.9661], ["N", 0.3604, 0.61, 0.8968], ["Sr", 0.6078, 0.0501, 0.8562], ["O", 0.3079, 0.2051, 0.8085], ["Sr", 0.1196, 0.1364, 0.6369], ["Si", 0.9149, 0.0163, 0.7579], ["O", 0.5244, 0.0055, 0.9652], ["O", 0.7653, 0.6503, 0.6993], ["Sr", 0.1541, 0.9413, 0.7769], ["O", 0.0272, 0.0025, 0.962], ["Sr", 0.98, 0.7064, 0.6823], ["Sr", 0.5493, 0.3444, 0.639], ["O", 0.8994, 0.3901, 0.8522], ["Sr", 0.8398, 0.2838, 0.7884], ["Si", 0.2935, 0.0972, 0.8316], ["Si", 0.9989, 0.3322, 0.6152], ["O", 0.8141, 0.669, 0.9641], ["O", 0.5314, 0.9165, 0.8016], ["Si", 0.9743, 0.2964, 0.8521], ["N", 0.474, 0.5375, 0.7817], ["N", 0.3326, 0.1581, 0.6083], ["O", 0.003, 0.6836, 0.7531], ["N", 0.9901, 0.4764, 0.6053], ["Sr", 0.7836, 0.8671, 0.6915], ["O", 0.7885, 0.0996, 0.6968], ["O", 0.8148, 0.514, 0.7909], ["Si", 0.3267, 0.0075, 0.6178], ["Sr", 0.5433, 0.8991, 0.753], ["N", 0.1998, 0.6622, 0.8659], ["Sr", 0.2011, 0.8887, 0.873], ["Sr", 0.2729, 0.7149, 0.8117], ["O", 0.82, 0.1415, 0.967], ["O", 0.3283, 0.4575, 0.6474], ["Sr", 0.6562, 0.0305, 0.6358], ["O", 0.0579, 0.7303, 0.8055], ["N", 0.8078, 0.0851, 0.7537], ["Sr", 0.6254, 0.753, 0.8085], ["Si", 0.1812, 0.5339, 0.8886], ["O", 0.8775, 0.1865, 0.6011], ["Sr", 0.8621, 0.5886, 0.8382], ["Si", 0.5248, 0.3162, 0.8706], ["Sr", 0.4797, 0.8075, 0.934], ["O", 0.4827, 0.3697, 0.8977], ["N", 0.9823, 0.8809, 0.6507], ["Si", 0.8622, 0.5167, 0.6162], ["O", 0.133, 0.005, 0.842], ["N", 0.4452, 0.9634, 0.6058], ["Si", 0.1634, 0.9939, 0.9511], ["O", 0.2886, 0.4457, 0.7361], ["N", 0.8868, 0.674, 0.6039], ["Sr", 0.8544, 0.0014, 0.9285], ["O", 0.6163, 0.2482, 0.8813], ["O", 0.1627, 0.3564, 0.6029], ["N", 0.5234, 0.5417, 0.9591], ["O", 0.711, 0.3926, 0.6027], ["Sr", 0.2121, 0.3469, 0.7927], ["O", 0.3366, 0.6728, 0.7625], ["O", 0.1586, 0.9644, 0.9191], ["Sr", 0.8577, 0.3373, 0.6769], ["Si", 0.4834, 0.0376, 0.8011], ["Sr", 0.3391, 0.4043, 0.927], ["Si", 0.3295, 0.4836, 0.6159], ["Sr", 0.4632, 0.023, 0.6868], ["O", 0.0517, 0.5101, 0.7838], ["Si", 0.9865, 0.8375, 0.619], ["O", 0.3063, 0.1383, 0.9602], ["O", 0.9559, 0.9693, 0.7292], ["Sr", 0.3936, 0.6111, 0.6894], ["Sr", 0.5963, 0.6324, 0.8761], ["Sr", 0.4626, 0.1298, 0.9195], ["Sr", 0.9891, 0.6782, 0.9346], ["Si", 0.7867, 0.1637, 0.7263], ["O", 0.7818, 0.7598, 0.8446], ["O", 0.1792, 0.6377, 0.6875], ["N", 0.0892, 0.512, 0.9182], ["O", 0.6727, 0.2752, 0.9604], ["Si", 0.6793, 0.6784, 0.951], ["O", 0.0123, 0.2632, 0.8226], ["O", 0.5066, 0.8355, 0.6666], ["N", 0.4299, 0.0494, 0.7695], ["Si", 0.6802, 0.1302, 0.9529], ["O", 0.5822, 0.3297, 0.7512], ["O", 0.4546, 0.4695, 0.602], ["Sr", 0.9314, 0.0001, 0.8303]]}, "definitions": "The barrier for holes is the channel's valence edge less the insulator's, and that for electrons is the insulator's conduction edge less the channel's. By our own rule, the glass's valence edge passes over one filled level for every 20 anions, which in oxides usually puts it 0.2 to 0.7 eV under the highest, and with nitrogen can put it further. Its conduction edge passes over up to as many empty levels that are spread over fewer than ten atoms.", "run_times": ["r²SCAN and HSE06 on the channel's crystal (4 atoms): 11 s on 16 vCPUs (Intel Xeon).", "melt, quench and vibrations of the glass with PET-MAD, 6 runs (109 atoms): 2,587 to 2,991 s each on 4 vCPUs (AMD EPYC).", "r²SCAN relaxation of the glass in the DFT code, 6 runs (109 atoms): 108 to 742 s each on 16 vCPUs (AMD EPYC, Intel Xeon).", "levels of the glass in the DFT code, once with HSE06 and twice with dielectric-dependent PBE0, 6 runs (109 atoms): 178 to 311 s each on 16 vCPUs (AMD EPYC).", "melt and quench of the insulator on the channel with PET-MAD, 10 runs (290 atoms): 871 to 2,170 s each on 16 vCPUs (AMD EPYC, Intel Xeon).", "r²SCAN relaxation of the stack in the DFT code, 10 runs (380 atoms): 400 to 1,351 s each on 16 vCPUs (AMD EPYC, Intel Xeon)."]}